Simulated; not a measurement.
{"formula": "Nb3AlC2", "space_group": "P6_3/mmc", "property": "vacancy", "of": {"defect": "Al vacancy", "charge": 0}, "method": {"name": "r²SCAN supercell, relaxed in a fixed cell", "program": "dft", "known_error": "In 25 pure metals the vacancy's energy was 0.3 eV from the measured one on average and up to 1.1 eV off; no alloy or metallic compound was checked, and of magnetic compounds only two oxides, whose O vacancies were 0.3 and 0.9 eV too high."}, "notes": ["It is in a supercell of 108 atoms that repeats every 9.3 Å.", "In the compound the chemical potential of Al is at most its element's, and wherever it is lower, the vacancy costs less by as much."], "caution": "Some of these results are doubtful; see the notes after them.", "structure": {"cell": {"a": 3.113, "c": 19.222}, "sites": [["Nb", "2a", 0, 0, 0], ["Nb", "4f", "1/3", "2/3", 0.1335], ["Al", "2b", 0, 0, 0.25], ["C", "4f", "1/3", "2/3", 0.5688]], "relaxed_in": "r²SCAN", "starting_structure": "a calculated one from the Materials Project"}, "values": {"formation_energy_with_its_atom_put_in_its_element_eV": 3.08, "the_same_with_no_atom_moved_eV": 3.26, "element_as": "fcc Al (space group Fm-3m)", "change_of_net_moment_muB": 0.0}, "ground_state": {"method": "r²SCAN", "program": "dft", "energy_above_hull_meV_per_atom": 0, "magnetic_order": "none"}, "notes_on_the_results": {"notes": ["The energy with no atom moved is rough, since it adds the gain by relaxing as found on the relaxation's coarser k-points.", "Relaxing moves the nearest atoms: 6 Nb by 0.01 Å outwards; 6 Al by 0.06 Å inwards.", "The final run's finer k-points raised the vacancy's energy by 0.18 eV, which is included. A learned potential (PET-OMat) gave DFT its first guess, and found no other low minimum by pushing the atoms around this vacancy."]}, "run_times": {"this_property": ["The learned potential PET-OMat, relaxations of a supercell with a vacancy (107 atoms, 1 defect position): 72 s on 16 vCPUs (AMD EPYC).", "r²SCAN relaxation in a fixed cell, 2 runs (18 k-points): 2.5 min (107 atoms, 5 steps) and 2.9 min (108 atoms, 4 steps) on 4 vCPUs (Intel Xeon).", "r²SCAN single point, 4 runs: from 13 s (12 atoms, 972 k-points) to 6.4 min (107 atoms, 18 k-points, spin-polarised) on 4 vCPUs, summing to 8.4 min.", "r²SCAN single point, 2 runs (107 atoms): 63 s (108 k-points) and 3.6 min (18 k-points, spin-polarised) on 16 vCPUs.", "Together these used 2.5 vCPU-hours.", "Its runs, timed or not, include those on the perfect crystal, but not any shared ones behind its element's energy."]}}